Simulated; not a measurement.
{"formula": "Co3V2O8", "space_group": "Cmc2_1", "property": "phonon spectrum", "method": {"name": "harmonic phonons by finite displacements in r²SCAN+U", "program": "The DFT code for the forces and phonopy 4.13 for the interpolation, with our own scripts for the force constants and sums", "known_error": "In our tests of r²SCAN on magnetic insulators, mostly with a U, the highest optical frequency at Γ, without any longitudinal shift, was typically 1% from the measured one and at worst 35% (17 crystals), and the entropy, which lacks the spins' part, up to 22% too low (4)."}, "notes": ["The force constants are from frozen waves at 6 distinct wavevectors, on a superlattice that is at least 12 Å across.", "The LO–TO splitting is from Born charges and ε∞ found by perturbation theory with PBEsol+U, on the crystal as relaxed in PBEsol+U, with a U of 3.32 eV on Co and 2.4 eV on V, so the longitudinal modes and the highest frequency are less sure than the rest.", "The optical frequencies at Γ are without the shift of the longitudinal modes.", "The sums over the modes are given whether or not the crystal survives to each temperature, and leave out anharmonicity, thermal expansion and the spins' part.", "An instability between the calculated wavevectors could be missed, as could a weak one to a uniform strain.", "The Debye temperature is that of a Debye spectrum with the same mean frequency, and can lie far from the usual one, which rests on the sound waves.", "The dispersion's lines are in the reciprocal axes of the conventional cell, and run from Γ up to the wave that doubles the primitive cell. A point with * is interpolated, which is least sure for the lowest branches, and can make a real mode imaginary. At ζ = 0 the longitudinal modes have their shift for that direction.", "Wavevectors q are in the reciprocal axes of the conventional cell. After ≡ comes the shortest equivalent one.", "The remaining notes are on the crystal's structure and ground state.", "The crystal's structure is within 0.1 Å of space group Cmce.", "In our tests on oxides, the gap in r²SCAN with a U missed measured ones by 0.5 eV on average, and was about as often too wide as too narrow.", "r²SCAN+U can choose the wrong magnetic order, or give one to a crystal that really has none.", "With a U, an order of the d orbitals can distort a crystal far more than it really does."], "caution": "Some of these results are doubtful; see the notes after them.", "structure": {"cell": {"a": 6.023, "b": 11.518, "c": 8.294}, "sites": [["Co", "4a", 0, 0.2482, 0], ["Co", "8b", 0.2496, 0.3834, 0.2484], ["V", "4a", 0, 0.1273, 0.3815], ["V", "4a", 0, 0.3725, 0.6189], ["O", "4a", 0, 0.0003, 0.7745], ["O", "4a", 0, 0.2484, 0.247], ["O", "4a", 0, 0.2502, 0.7521], ["O", "4a", 0, 0.4983, 0.7294], ["O", "8b", 0.23, 0.3687, 0.4995], ["O", "8b", 0.2305, 0.1333, 0.5004]], "relaxed_in": "r²SCAN+U (U = 2.3 eV on Co and 1 eV on V)", "starting_structure": "a measured one from the Crystallography Open Database"}, "values": {"has_imaginary_modes": false, "highest_frequency_cm-1": 918, "optical_frequencies_at_gamma_cm-1": [115, 124, 129, 134, 138, 146, 148, 151, 153, 169, 171, 174, 176, 190, 193, 198, 199, 206, 217, 224, 236, 238, 245, 251, 253, 256, 263, 265, 270, 289, 292, 296, 300, 305, 308, 311, 315, 322, 324, 329, 335, 342, 353, 357, 360, 374, 393, 400, 407, 407, 408, 417, 438, 439, 449, 449, 449, 459, 474, 654, 661, 672, 702, 762, 774, 781, 783, 792, 797, 813, 825, 827, 838, 839, 879], "highest_longitudinal_frequency_at_gamma_cm-1": 911, "frequencies_at_zone_boundary_cm-1": {"q = (0, 0, 1/2)": [67, 67, 73, 73, 127, 127, 131, 131, 134, 134, 159, 159, 160, 160, 178, 178, 185, 185, 186, 186, 222, 222, 237, 237, 247, 247, 260, 260, 262, 262, 282, 282, 283, 283, 301, 301, 305, 305, 313, 313, 322, 322, 325, 325, 358, 358, 365, 365, 370, 370, 405, 405, 417, 417, 430, 430, 440, 440, 453, 453, 462, 462, 667, 667, 708, 708, 769, 769, 790, 790, 799, 799, 817, 817, 837, 837, 888, 888], "q = (1, 0, 0) ≡ (0, 1, 0)": [81, 91, 103, 116, 122, 125, 125, 142, 147, 152, 158, 160, 163, 172, 174, 175, 177, 180, 192, 196, 213, 221, 224, 233, 235, 240, 245, 251, 255, 256, 259, 263, 263, 288, 294, 313, 315, 315, 319, 325, 331, 335, 340, 354, 355, 362, 364, 370, 374, 397, 398, 404, 405, 411, 412, 424, 431, 443, 450, 461, 464, 483, 646, 651, 665, 728, 755, 763, 782, 790, 791, 808, 813, 829, 834, 843, 864, 918], "q = (1, 0, 1/2) ≡ (0, 1, 1/2)": [97, 97, 108, 108, 119, 119, 122, 122, 147, 147, 158, 158, 159, 159, 182, 182, 190, 190, 197, 197, 216, 216, 236, 236, 237, 237, 248, 248, 248, 248, 259, 259, 278, 278, 295, 295, 311, 311, 332, 332, 333, 333, 342, 342, 359, 359, 360, 360, 379, 379, 401, 401, 406, 406, 435, 435, 443, 443, 464, 464, 467, 467, 655, 655, 684, 684, 759, 759, 772, 772, 799, 799, 823, 823, 836, 836, 899, 899], "q = (1/2, 1/2, 0)": [102, 102, 107, 108, 128, 129, 141, 144, 151, 152, 158, 158, 172, 172, 175, 177, 184, 186, 201, 203, 214, 222, 222, 225, 236, 239, 245, 253, 261, 264, 269, 275, 285, 292, 296, 301, 305, 306, 310, 313, 330, 333, 339, 341, 358, 360, 364, 366, 384, 386, 400, 400, 412, 413, 430, 432, 436, 438, 443, 446, 451, 453, 654, 658, 674, 680, 757, 766, 794, 799, 823, 823, 826, 827, 839, 841, 881, 882], "q = (1/2, 1/2, 1/2)": [107, 107, 110, 110, 124, 124, 130, 130, 142, 142, 161, 161, 179, 179, 185, 185, 185, 185, 197, 197, 219, 219, 224, 224, 237, 237, 245, 245, 260, 260, 282, 282, 290, 290, 297, 297, 309, 309, 320, 320, 322, 322, 331, 331, 354, 354, 363, 363, 389, 389, 398, 398, 413, 413, 429, 429, 439, 439, 448, 448, 459, 459, 661, 661, 667, 667, 778, 778, 784, 784, 821, 821, 825, 825, 838, 838, 882, 882]}, "dispersion_cm-1": {"(ζ, 0, 0)": {"ζ = 0": [0, 0, 0, 115, 124, 129, 134, 138, 146, 148, 151, 153, 169, 171, 175, 176, 190, 193, 198, 199, 206, 217, 224, 236, 245, 251, 253, 256, 263, 265, 265, 271, 289, 294, 296, 300, 305, 308, 311, 315, 322, 324, 335, 336, 342, 353, 357, 360, 381, 393, 400, 407, 407, 408, 427, 438, 439, 449, 449, 449, 459, 474, 654, 661, 672, 702, 762, 774, 781, 792, 797, 813, 825, 827, 838, 839, 879, 886], "ζ = 1/2*": [93, 101, 108, 116, 125, 129, 139, 139, 154, 155, 157, 160, 163, 170, 176, 183, 183, 187, 204, 212, 214, 215, 220, 221, 234, 243, 245, 251, 259, 264, 267, 279, 287, 291, 293, 297, 304, 309, 312, 317, 323, 337, 341, 345, 356, 361, 361, 371, 385, 386, 395, 403, 408, 413, 425, 431, 439, 440, 443, 449, 453, 454, 656, 661, 663, 682, 750, 776, 782, 815, 823, 824, 825, 827, 828, 841, 882, 884], "ζ = 1": [81, 91, 103, 116, 122, 125, 125, 142, 147, 152, 158, 160, 163, 172, 174, 175, 177, 180, 192, 196, 213, 221, 224, 233, 235, 240, 245, 251, 255, 256, 259, 263, 263, 288, 294, 313, 315, 315, 319, 325, 331, 335, 340, 354, 355, 362, 364, 370, 374, 397, 398, 404, 405, 411, 412, 424, 431, 443, 450, 461, 464, 483, 646, 651, 665, 728, 755, 763, 782, 790, 791, 808, 813, 829, 834, 843, 864, 918]}, "(0, ζ, 0)": {"ζ = 0": [0, 0, 0, 115, 124, 129, 134, 138, 146, 148, 151, 153, 169, 171, 174, 176, 190, 193, 198, 199, 206, 221, 224, 236, 238, 245, 252, 253, 256, 263, 270, 289, 292, 294, 296, 300, 308, 311, 313, 322, 324, 326, 329, 335, 342, 353, 357, 360, 374, 393, 400, 407, 408, 409, 417, 439, 440, 449, 449, 449, 459, 474, 654, 661, 702, 748, 762, 774, 781, 783, 792, 797, 814, 827, 838, 839, 850, 911], "ζ = 1/2*": [48, 50, 92, 119, 128, 131, 134, 138, 142, 148, 152, 161, 163, 168, 173, 174, 179, 187, 188, 198, 214, 223, 226, 234, 238, 244, 245, 250, 258, 258, 266, 275, 283, 286, 299, 307, 312, 313, 314, 321, 328, 330, 340, 340, 342, 352, 362, 373, 376, 396, 399, 401, 407, 412, 418, 427, 436, 444, 450, 457, 460, 479, 650, 656, 684, 737, 758, 768, 780, 787, 790, 803, 816, 828, 836, 841, 857, 915], "ζ = 1": [81, 91, 103, 116, 122, 125, 125, 142, 147, 152, 158, 160, 163, 172, 174, 175, 177, 180, 192, 196, 213, 221, 224, 233, 235, 240, 245, 251, 255, 256, 259, 263, 263, 288, 294, 313, 315, 315, 319, 325, 331, 335, 340, 354, 355, 362, 364, 370, 374, 397, 398, 404, 405, 411, 412, 424, 431, 443, 450, 461, 464, 483, 646, 651, 665, 728, 755, 763, 782, 790, 791, 808, 813, 829, 834, 843, 864, 918]}, "(0, 0, ζ)": {"ζ = 0": [0, 0, 0, 115, 124, 129, 134, 138, 146, 148, 151, 153, 169, 171, 174, 176, 190, 193, 198, 199, 208, 217, 224, 236, 238, 251, 253, 256, 262, 265, 267, 270, 290, 292, 296, 300, 305, 308, 312, 315, 324, 324, 329, 335, 342, 353, 360, 374, 375, 393, 400, 407, 407, 408, 417, 438, 439, 449, 449, 450, 459, 474, 655, 672, 702, 712, 762, 774, 783, 786, 797, 812, 813, 825, 838, 839, 879, 883], "ζ = 1/4*": [35, 38, 67, 96, 106, 131, 132, 137, 141, 151, 154, 161, 162, 169, 172, 175, 184, 192, 192, 198, 212, 221, 232, 236, 238, 254, 256, 258, 264, 264, 268, 272, 289, 294, 295, 302, 305, 306, 313, 314, 322, 325, 327, 330, 342, 363, 363, 366, 373, 380, 402, 411, 411, 413, 419, 437, 442, 445, 447, 453, 458, 470, 660, 671, 704, 711, 764, 773, 785, 790, 795, 809, 813, 823, 838, 838, 884, 886], "ζ = 1/2": [67, 67, 73, 73, 127, 127, 131, 131, 134, 134, 159, 159, 160, 160, 178, 178, 185, 185, 186, 186, 222, 222, 237, 237, 247, 247, 260, 260, 262, 262, 282, 282, 283, 283, 301, 301, 305, 305, 313, 313, 322, 322, 325, 325, 358, 358, 365, 365, 370, 370, 405, 405, 417, 417, 430, 430, 440, 440, 453, 453, 462, 462, 667, 667, 708, 708, 769, 769, 790, 790, 799, 799, 817, 817, 837, 837, 888, 888]}}, "density_of_states": {"bin_width_cm-1": 50, "percent_of_modes": [0, 2, 10, 12, 10, 11, 12, 8, 11, 3, 0, 0, 0, 5, 0, 5, 7, 2, 0]}, "mean_frequency_cm-1": 379, "mean_frequency_by_element_cm-1": {"Co": 202, "V": 408, "O": 438}, "debye_temperature_of_the_mean_frequency_K": 727, "widest_gap_cm-1": 163, "branch_groups": [{"branches": 62, "range_cm-1": [0, 483], "kinetic_energy_percent": {"O": 58, "Co": 29, "V": 13}}, {"branches": 16, "range_cm-1": [646, 918], "kinetic_energy_percent": {"O": 74, "V": 26}}], "zero_point_energy_meV_per_atom": 70.4, "vibrational_free_energy_meV_per_atom": {"50 K": 70, "100 K": 69, "200 K": 61, "298 K": 46, "600 K": -36, "1000 K": -200}, "vibrational_entropy_J_per_K_mol_atoms": {"50 K": 0.8, "100 K": 3.8, "200 K": 11.5, "298 K": 18.3, "600 K": 33.0, "1000 K": 45.1}, "isochoric_heat_capacity_J_per_K_mol_atoms": {"50 K": 2.1, "100 K": 7.4, "200 K": 14.9, "298 K": 18.7, "600 K": 22.9, "1000 K": 24.1}, "isochoric_specific_heat_at_298_K_J_per_g_K": 0.597, "mean_on_site_force_constant_N_per_m": {"Co": 167, "V": 722, "O": 227}, "rms_displacement_along_one_axis_at_298_K_Å": {"Co": 0.074, "V": 0.064, "O": 0.083}, "rms_displacement_along_one_axis_at_0_K_Å": {"Co": 0.041, "V": 0.037, "O": 0.057}, "rms_displacement_by_axis_at_298_K_Å": {"Co": {"a": 0.069, "b": 0.081, "c": 0.073}, "V": {"a": 0.067, "b": 0.061, "c": 0.063}, "O": {"a": 0.082, "b": 0.083, "c": 0.082}}}, "ground_state": {"method": "r²SCAN+U", "program": "dft", "energy_above_hull_meV_per_atom": 0, "magnetic_order": "ferromagnetic"}, "notes_on_the_results": {"notes": ["The zone's boundary is listed only where a wave doubles the cell. The softest mode there has 49% of its kinetic energy on Co, 28% on O and 22% on V, and moves the atoms mostly along b. Co moves furthest.", "The forces are those of its calculated ferromagnetic order at 0 K.", "Its d or f orbitals are ordered, and how its modes split depends on which of their states the search found.", "The remaining notes are on the crystal's structure and ground state.", "The crystal's relaxation began in space group Cmce with 26 atoms in the primitive cell, and didn't keep that symmetry."]}, "run_times": {"this_property": ["r²SCAN+U single point, 194 runs (spin-polarised): from 92 s (26 atoms, 128 k-points) to 12 min (52 atoms, 64 k-points) on 16 vCPUs, summing to 12 h.", "PBEsol+U single point, 2 runs (26 atoms, 45 k-points, spin-polarised): 43 to 54 s each on 4 vCPUs (AMD EPYC).", "PBEsol+U search for the lowest filling of the orbitals (26 atoms, 12 k-points, spin-polarised, light settings): 7.8 min on 4 vCPUs (AMD EPYC).", "PBEsol+U relaxation, 2 runs (26 atoms, spin-polarised): 34 s (45 k-points, 7 steps) and 45 s (160 k-points, 2 steps) on 16 vCPUs (AMD EPYC).", "PBEsol+U single point with band energies, 2 runs (26 atoms, 160 k-points, spin-polarised): 31 s (bands at 14 k-points) and 59 s (bands at 46 k-points) on 16 vCPUs (AMD EPYC).", "PBEsol+U DFPT permittivity and Born charges with their ground state (26 atoms, 72 k-points, 288-point k-mesh for the field's response in a reduced basis, spin-polarised): 13 min on 16 vCPUs (AMD EPYC).", "phonopy, phonon spectrum and thermal properties from given force constants (26 atoms): 8 s on 4 vCPUs (AMD EPYC).", "phonopy, phonon density of states from given force constants (26 atoms): 4 s on 4 vCPUs (AMD EPYC).", "phonopy, phonon dispersion from given force constants (26 atoms): 2 s on 4 vCPUs (AMD EPYC).", "Together these used 197 vCPU-hours."]}}